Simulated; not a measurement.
{"conductor": "IrAl (CsCl type)", "space_group": "Pm-3m (221)", "shape": "a free-standing (110) film", "atoms_in_the_bare_cut's_repeat": "Al5Ir5", "nominal_thickness_nm_at_r²SCAN's_lattice": 1.06, "series": ["The (110) films of IrAl (CsCl type)", "Conductors' bare films of about 1.15 nm in thickness"], "about": "The ballistic conductance counts the channels that are open along the current, with the atoms at rest. It's the most that this perfect periodic structure could pass, with ideal contacts, and isn't a resistivity: a real line conducts far less once it's longer than a mean free path, and roughness can scatter its surface's states most.", "method": "Plane-wave PAW DFT in VASP, in r²SCAN, PBEsol, RPBE and PBEsol+SOC, at 450 eV, with the datasets Al and Ir, about 15 Å of vacuum and no dipole correction. The structure is r²SCAN's, and in PBEsol and RPBE it's scaled evenly to that method's own bulk volume, without being relaxed again. PBEsol+SOC adds spin–orbit coupling to PBEsol's converged potential, without further self-consistency. The self-consistent run, which gives the work function, has a Gaussian smearing of 0.06 eV, and k-points that span 60 Å or more. In its fixed potential we took the bands and their slopes at 504 k-points in r²SCAN, on a mesh that is 2 times as fine near the Fermi level. Our own script then continued each level linearly across its cell of that mesh, found the chemical potential at 300 K, and averaged the number of open channels over the electrons' energies. The bulk's values are calculated likewise, along the same direction. The nominal thickness is that of a layer that holds the conductor's atoms at the bulk's mean volume for an atom. The excess energy is at 0 K, over as much of the bulk crystal as its atoms make. 1 fΩ m² is 10⁻¹⁵ Ω m², and one quantum is 77.5 µS.", "structure_found_by": "It's a flat cut through the crystal. It keeps r²SCAN's bulk lattice along its plane, in the shortest repeat. PBEsol relaxed all its atoms, both as cut and from a shaken start with no symmetry. The shaken one ended no lower, to within 5 meV, so r²SCAN then relaxed the other. Longer repeats and other packings weren't searched, so it needn't be the lowest form, and a real film might reconstruct or break up. r²SCAN's relaxation has 0.1 eV of smearing, and k-points that span 40 Å or more. With those it also tried a start with parallel moments and one with mixed signs. No moment of 0.1 μB stayed that lowers the cell by 3 meV, so the final runs start with no spin.", "tests": "Our sums gave free electrons' exact conductance within 1% in one, two and three dimensions, but they can miscount at a node or a small gap, usually upwards, unless the mesh there is very fine. Several metals' bulk conductances are within about 1% of those that a second code, our DFT code, gave by another method, and CoSi's and CuAl2's within 3%. A finer mesh moved most tested bulks' by at most about 1%. In seven films, of Cu, Ru, Mo, NiAl, MoP, CoSi and NbAs, a cutoff of 600 eV, 5 Å more vacuum, denser k-points or a finer mesh for the bands moved r²SCAN's conductance by at most 1.1%, its excess energy by 0.4% and its work function by 0.03 eV (0.7%). ", "lab_check": "The conductance hasn't been checked against measurements. The work functions missed our check, on 24 clean faces of ten elements, in films of 1.5 nm or more, against Derry, Kern and Worth's recommended values (as arXiv:1902.07811 quotes them). On average r²SCAN's were 0.28 eV (5.9%) off, PBEsol's 0.20 eV (4.2%) and RPBE's 0.41 eV (8.7%), mostly too low, where our mark was 5%. Their changes between faces were 38 to 43% off, against a mark of 35%, though about 89% had the right sign.", "results": {"r²SCAN": {"ballistic_conductance_along": {"[001]": {"in_quanta_of_2e2_over_h_per_nm_of_width": 10.8, "per_area_of_the_cross_section_per_fOhm_m2": 0.791, "the_bulk's_per_fOhm_m2": 0.322, "over_the_bulk's": 2.45, "quanta_with_the_chemical_potential_shifted_by_eV": {"-0.2": 11.5, "-0.1": 11.2, "+0.1": 9.98, "+0.2": 9.24}, "conductivity_over_the_bulk's_if_all_states_had_one_lifetime": 2.26}, "[1-10]": {"in_quanta_of_2e2_over_h_per_nm_of_width": 7.23, "per_area_of_the_cross_section_per_fOhm_m2": 0.529, "the_bulk's_per_fOhm_m2": 0.306, "over_the_bulk's": 1.73, "quanta_with_the_chemical_potential_shifted_by_eV": {"-0.2": 7.21, "-0.1": 7.12, "+0.1": 6.9, "+0.2": 6.18}, "conductivity_over_the_bulk's_if_all_states_had_one_lifetime": 1.49}}, "density_of_states_at_the_chemical_potential_per_eV_and_atom_of_the_conductor": 0.365, "the_bulk's_density_of_states": 0.181, "work_function_eV": 5.11, "excess_energy_eV_per_atom": 0.327, "excess_energy_per_nominal_surface_J_m2": 2.07}, "PBEsol": {"lengths_scaled_by": 0.9989, "ballistic_conductance_along": {"[001]": {"in_quanta_of_2e2_over_h_per_nm_of_width": 10.9, "per_area_of_the_cross_section_per_fOhm_m2": 0.802, "the_bulk's_per_fOhm_m2": 0.343, "over_the_bulk's": 2.34, "quanta_with_the_chemical_potential_shifted_by_eV": {"-0.2": 11.7, "-0.1": 11.3, "+0.1": 10.0, "+0.2": 9.24}, "conductivity_over_the_bulk's_if_all_states_had_one_lifetime": 2.08}, "[1-10]": {"in_quanta_of_2e2_over_h_per_nm_of_width": 7.47, "per_area_of_the_cross_section_per_fOhm_m2": 0.548, "the_bulk's_per_fOhm_m2": 0.321, "over_the_bulk's": 1.71, "quanta_with_the_chemical_potential_shifted_by_eV": {"-0.2": 7.35, "-0.1": 7.33, "+0.1": 7.04, "+0.2": 6.29}, "conductivity_over_the_bulk's_if_all_states_had_one_lifetime": 1.43}}, "density_of_states_at_the_chemical_potential_per_eV_and_atom_of_the_conductor": 0.392, "the_bulk's_density_of_states": 0.194, "work_function_eV": 5.12, "excess_energy_eV_per_atom": 0.334, "excess_energy_per_nominal_surface_J_m2": 2.12}, "RPBE": {"lengths_scaled_by": 1.0122, "ballistic_conductance_along": {"[001]": {"in_quanta_of_2e2_over_h_per_nm_of_width": 10.7, "per_area_of_the_cross_section_per_fOhm_m2": 0.777, "the_bulk's_per_fOhm_m2": 0.345, "over_the_bulk's": 2.25, "quanta_with_the_chemical_potential_shifted_by_eV": {"-0.2": 11.6, "-0.1": 11.2, "+0.1": 9.77, "+0.2": 9.06}, "conductivity_over_the_bulk's_if_all_states_had_one_lifetime": 1.99}, "[1-10]": {"in_quanta_of_2e2_over_h_per_nm_of_width": 7.3, "per_area_of_the_cross_section_per_fOhm_m2": 0.528, "the_bulk's_per_fOhm_m2": 0.321, "over_the_bulk's": 1.64, "quanta_with_the_chemical_potential_shifted_by_eV": {"-0.2": 7.26, "-0.1": 7.19, "+0.1": 6.77, "+0.2": 6.12}, "conductivity_over_the_bulk's_if_all_states_had_one_lifetime": 1.37}}, "density_of_states_at_the_chemical_potential_per_eV_and_atom_of_the_conductor": 0.414, "the_bulk's_density_of_states": 0.21, "work_function_eV": 4.91, "excess_energy_eV_per_atom": 0.274, "excess_energy_per_nominal_surface_J_m2": 1.69}, "PBEsol+SOC": {"lengths_scaled_by": 0.9989, "ballistic_conductance_along": {"[001]": {"in_quanta_of_2e2_over_h_per_nm_of_width": 10.2, "per_area_of_the_cross_section_per_fOhm_m2": 0.745, "the_bulk's_per_fOhm_m2": 0.326, "over_the_bulk's": 2.29, "quanta_with_the_chemical_potential_shifted_by_eV": {"-0.2": 11.4, "-0.1": 11.1, "+0.1": 9.48, "+0.2": 9.06}, "conductivity_over_the_bulk's_if_all_states_had_one_lifetime": 1.94}, "[1-10]": {"in_quanta_of_2e2_over_h_per_nm_of_width": 5.2, "per_area_of_the_cross_section_per_fOhm_m2": 0.381, "the_bulk's_per_fOhm_m2": 0.307, "over_the_bulk's": 1.24, "quanta_with_the_chemical_potential_shifted_by_eV": {"-0.2": 5.84, "-0.1": 5.71, "+0.1": 4.49, "+0.2": 4.26}, "conductivity_over_the_bulk's_if_all_states_had_one_lifetime": 1.0}}, "density_of_states_at_the_chemical_potential_per_eV_and_atom_of_the_conductor": 0.363, "the_bulk's_density_of_states": 0.198}}, "agreement_on_the_conductance_per_area": {"[001]": {"range_across_methods_as_percent_of_their_mean": 7, "it_is": "above the bulk's in every method"}, "[1-10]": {"range_across_methods_as_percent_of_their_mean": 34, "it_is": "above the bulk's in every method"}}, "inside_the_film": {"about": "In r²SCAN. The shares of the conductance along [001] weigh each state by its projections on the atoms' spheres, which favour d orbitals.", "layers": 5, "spacings_of_the_top_layers_in_the_bulk_and_here_A": [[2.117, 2.135], [2.117, 2.107], [2.117, 2.107]], "percent_of_the_conductance_by_layer_from_the_top": [["AlIr", 25.7], ["AlIr", 17.2], ["AlIr", 14.2], ["AlIr", 17.2], ["AlIr", 25.7]]}, "structure_in_r²SCAN": {"repeat_A": [[2.994, 0.0, 0.0], [0.0, 4.2342, 0.0]], "currents'_directions": {"[001]": [1.0, 0.0, 0.0], "[1-10]": [0.0, 1.0, 0.0]}, "atoms_A": [["Al", 1.497, 2.117, 7.401], ["Ir", 0.0, 0.0, 7.615], ["Al", 1.497, 0.0, 9.606], ["Ir", 0.0, 2.117, 9.679], ["Al", 1.497, 2.117, 11.75], ["Ir", 0.0, 0.0, 11.75], ["Al", 1.497, 0.0, 13.894], ["Ir", 0.0, 2.117, 13.821], ["Al", 1.497, 2.117, 16.099], ["Ir", 0.0, 0.0, 15.885]]}, "run_times": ["r²SCAN relaxation of a bulk crystal, in VASP, 2 runs (2 atoms): 14 to 30 s each on 16 vCPUs (AMD EPYC, Intel Xeon).", "r²SCAN bands of a bulk crystal, in VASP (2 atoms): 259 s on 16 vCPUs (AMD EPYC).", "PBEsol relaxation of a bulk crystal, in VASP, 2 runs (2 atoms): 6 to 9 s each on 16 vCPUs (AMD EPYC, Intel Xeon).", "PBEsol bands of a bulk crystal, in VASP (2 atoms): 107 s on 16 vCPUs (AMD EPYC).", "RPBE relaxation of a bulk crystal, in VASP, 2 runs (2 atoms): 5 to 11 s each on 16 vCPUs (Intel Xeon).", "RPBE bands of a bulk crystal, in VASP (2 atoms): 81 s on 16 vCPUs (AMD EPYC).", "PBEsol bands with spin–orbit coupling of a bulk crystal, in VASP (2 atoms): 202 s on 16 vCPUs (Intel Xeon).", "PBEsol relaxation of a film, in VASP, 2 runs (10 atoms): 91 to 214 s each on 16 vCPUs (Intel Xeon).", "r²SCAN relaxation of a film, in VASP (10 atoms): 339 s on 16 vCPUs (AMD EPYC).", "r²SCAN single point of a film, in VASP, 2 runs (10 atoms): 334 to 554 s each on 16 vCPUs (AMD EPYC, Intel Xeon).", "r²SCAN bands of a film, in VASP (10 atoms): 1,462 s on 16 vCPUs (AMD EPYC).", "r²SCAN single point of a bulk crystal, in VASP (2 atoms): 103 s on 16 vCPUs (AMD EPYC).", "PBEsol bands of a film, in VASP (10 atoms): 1,521 s on 16 vCPUs (Intel Xeon).", "PBEsol single point of a bulk crystal, in VASP (2 atoms): 40 s on 16 vCPUs (AMD EPYC).", "RPBE bands of a film, in VASP (10 atoms): 768 s on 16 vCPUs (Intel Xeon).", "RPBE single point of a bulk crystal, in VASP (2 atoms): 69 s on 16 vCPUs (AMD EPYC).", "PBEsol bands with spin–orbit coupling of a film, in VASP (10 atoms): 3,490 s on 16 vCPUs (AMD EPYC)."]}